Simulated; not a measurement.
{"formula": "YRh2B2C", "space_group": "I4/mmm", "property": "vacancy", "of": {"defect": "B vacancy", "charge": 0}, "method": {"name": "r²SCAN supercell, relaxed in a fixed cell", "program": "dft", "known_error": "In 25 pure metals the vacancy's energy was 0.3 eV from the measured one on average and up to 1.1 eV off; no alloy or metallic compound was checked, and of magnetic compounds only two oxides, whose O vacancies were 0.3 and 0.9 eV too high."}, "notes": ["It is in a supercell of 54 atoms that repeats every 9.5 Å.", "In the compound the chemical potential of B is at most its element's, and wherever it is lower, the vacancy costs less by as much."], "caution": "Some of these results are doubtful; see the notes after them.", "structure": {"cell": {"a": 3.766, "c": 10.359}, "sites": [["Y", "2a", 0, 0, 0], ["Rh", "4d", 0, 0.5, 0.25], ["B", "4e", 0, 0, 0.3557], ["C", "2b", 0, 0, 0.5]], "relaxed_in": "r²SCAN", "starting_structure": "a calculated one from the Materials Project"}, "values": {"formation_energy_with_its_atom_put_in_its_element_eV": 1.32, "the_same_with_no_atom_moved_eV": 4.14, "element_as": "α-rhombohedral B (space group R-3m)", "change_of_net_moment_muB": 0.0}, "ground_state": {"method": "r²SCAN", "program": "dft", "energy_above_hull_meV_per_atom": 0, "magnetic_order": "none"}, "notes_on_the_results": {"notes": ["The energy with no atom moved is rough, since it adds the gain by relaxing as found on the relaxation's coarser k-points.", "Relaxing moves the nearest atom, C, by 1.19 Å inwards. That counts only the distance from the site, and the whole move is up to 1.80 Å. The distances that shorten by 0.4 Å or more, to under 3.6 Å, are 4 C–Rh from 3.20 to 2.00 Å, 1 C–Y from 5.18 to 3.43 Å and 4 B–C from 4.55 to 3.25 Å.", "The final run's finer k-points raised the vacancy's energy by 0.09 eV, which is included. A learned potential (PET-OMat) gave DFT its first guess, and found no other low minimum by pushing the atoms around this vacancy. From the undistorted crystal, DFT reached the same energy."]}, "run_times": {"this_property": ["The learned potential PET-OMat, relaxations of a supercell with a vacancy (53 atoms, 1 defect position): 77 s on 16 vCPUs (Intel Xeon).", "r²SCAN relaxation in a fixed cell, 3 runs (3×3×3 k-mesh): from 21 s (53 atoms, 5 steps) to 46 s (53 atoms, 14 steps) on 16 vCPUs (AMD EPYC), summing to 90 s.", "r²SCAN single point, 5 runs (53 atoms): from 23 s (3×3×3 k-mesh, spin-polarised) to 48 s (6×6×6 k-mesh) on 16 vCPUs (AMD EPYC), summing to 2.5 min.", "r²SCAN single point, 3 runs: from 5 s (6 atoms, 243 k-points) to 36 s (53 atoms, 3×3×3 k-mesh) on 4 vCPUs (AMD EPYC), summing to 53 s.", "Together these used 88 vCPU-minutes.", "Its runs, timed or not, include those on the perfect crystal, but not any shared ones behind its element's energy."]}}